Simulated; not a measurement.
{"formula": "Ti2Ni2Pd2InAl", "space_group": "P-4m2", "property": "Bader charges", "method": {"name": "r²SCAN, with Bader's analysis of the density", "program": "our DFT code", "known_error": "In our tests on over 100 crystals, our DFT code's and VASP's mean charges of an element differed by 0.01 e in the median, and by about 0.3 e at most, in perchlorates, where our DFT code's match a calculation with all the electrons."}, "notes": ["A Bader charge is not an oxidation state: in a salt it's usually smaller, and in an alloy it also counts how the atoms share the space.", "Our own script averages the atoms' charges, and gives any maximum of the density on a bond between two like atoms of a non-metal or metalloid to those atoms.", "Electrons between the atoms, as in an electride, count as an atom's unless the density has a maximum there."], "structure": {"cell": {"a": 4.29, "c": 6.32}, "sites": [["Ti", "1a", 0, 0, 0], ["Ti", "1c", 0.5, 0.5, 0.5], ["Ni", "2g", 0, 0.5, 0.2699], ["Pd", "2g", 0, 0.5, 0.7299], ["In", "1b", 0.5, 0.5, 0], ["Al", "1d", 0, 0, 0.5]], "relaxed_in": "r²SCAN", "starting_structure": "a calculated one from the Open Quantum Materials Database"}, "values": {"mean_charges_e": {"Ti": 1.45, "Ni": -0.88, "Pd": -1.47, "In": 0.16, "Al": 1.62}, "mean_basin_volumes_Å3": {"Ti": 10.0, "Ni": 15.7, "Pd": 20.2, "In": 17.0, "Al": 7.3}}, "ground_state": {"method": "r²SCAN", "program": "our DFT code", "energy_above_hull_meV_per_atom": 61, "magnetic_order": "none"}, "run_times": {"this_property": ["Our DFT code, r²SCAN single point with Bader charges (8 atoms, 720 k-points): 26 s on 4 vCPUs (AMD EPYC)."]}}